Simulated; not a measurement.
{"formula": "LaMg9Zn2", "space_group": "I4_1/amd", "property": "relaxed structure and formation energy", "method": {"name": "r²SCAN", "program": "dft", "known_error": "On alloys and other crystals with few anions or none in our tests, it missed measured formation enthalpies by 0.05 eV per atom and volumes by 1.5% on average. Its competing phases and elements may have used any of our builds. Put on one zero, their energies agreed within 0.13 meV per atom in nine of ten, but about one magnetic run in fifty ended in another state."}, "notes": ["A learned potential took the relaxation's first steps, and DFT finished it. No distortion of lower symmetry was looked for, except any that an order of spins or orbitals brings, so the crystal may be unstable against one.", "The hull is built from a list of measured and predicted phases of these elements, in the same method. Most of those were relaxed by a learned potential and then loosely by DFT, which in a few left the potential's cell as it was.", "The states at the Fermi level are averaged over about 0.1 eV.", "A label such as Mg1 counts that element's sites, in the structure's order.", "The formation energy is relative to double hcp La, hcp Mg and hcp Zn.", "Our list of phases has no other structure of this formula, so none was compared."], "structure": {"origin_choice": 2, "cell": {"a": 11.898, "c": 7.581}, "sites": [["La", "4a", 0, 0.75, 0.125], ["Mg", "4b", 0, 0.25, 0.375], ["Mg", "32i", 0.1224, 0.051, 0.1856], ["Zn", "8d", 0, 0, 0.5]], "relaxed_in": "r²SCAN", "before_relaxation": {"source": "a calculated one from the Alexandria database", "space_group": "I4_1/amd", "origin_choice": 2, "cell": {"a": 11.93, "c": 7.631}, "sites": [["La", "4a", 0, 0.75, 0.125], ["Mg", "4b", 0, 0.25, 0.375], ["Mg", "32i", 0.1223, 0.051, 0.1834], ["Zn", "8d", 0, 0, 0.5]]}}, "values": {"formation_energy_eV_per_atom": -0.115, "energy_above_hull_meV_per_atom": 15, "cohesive_energy_eV_per_atom": 1.97, "band_gap_eV": 0.0, "states_at_fermi_level_per_eV_per_atom": 0.39, "unenhanced_sommerfeld_coefficient_mJ_per_K2_per_mol_of_atoms": 0.92, "density_g_per_cm3": 3.02, "volume_Å3_per_atom": 22.36, "magnetic_order": "none", "dimensions_of_bonding": 3, "is_polar": false, "nearest_neighbours_Å": {"Mg–Zn": 2.85, "La–Mg": 3.64}, "neighbours": {"La": "18 Mg (8 at 3.64, 2 at 3.79 and 8 at 3.89 Å) and 4 Zn at 4.11 Å", "Mg1": "4 Zn at 3.12 Å, 8 Mg at 3.13 Å and 2 La at 3.79 Å", "Mg2": "2 Zn at 2.85 and 2.86 Å, 8 Mg at 2.91 to 3.19 Å and 2 La at 3.64 and 3.89 Å", "Zn": "10 Mg (4 at 2.85, 4 at 2.86 and 2 at 3.12 Å) and 2 La at 4.11 Å"}, "lowest_mixture_of_other_formulas": [{"formula": "LaMg8Zn4", "space_group": "I4/mmm", "share_of_atoms": 0.542, "formation_energy_eV_per_atom": -0.171, "structure_is_from": "Alexandria"}, {"formula": "LaMg12", "space_group": "I4/mmm", "share_of_atoms": 0.232, "formation_energy_eV_per_atom": -0.069, "structure_is_from": "the Materials Project"}, {"formula": "La2Mg17", "space_group": "P6_3/mmc", "share_of_atoms": 0.226, "formation_energy_eV_per_atom": -0.093, "structure_is_from": "the Materials Project"}], "energy_above_that_mixture_meV_per_atom": 15}, "notes_on_the_results": {"notes": ["The relaxed crystal is itself among the listed phases, one from Alexandria.", "No lower state came from starting with parallel or opposed spins."]}, "run_times": {"relaxation_and_ground_state": ["The learned potential PET-MAD, first guess at the structure, which DFT may not use (24 atoms): 14 s on 4 vCPUs (AMD EPYC).", "r²SCAN single point, 5 runs (24 atoms): from 10 s (81 k-points, light settings) to 54 s (81 k-points, spin-polarised, light settings) on 4 vCPUs, summing to 2.6 min.", "r²SCAN single point, 3 runs: from 11 s (24 atoms, 81 k-points, spin-polarised, light settings) to 4.3 min (48 atoms, 108 k-points, spin-polarised, light settings) on 16 vCPUs, summing to 4.7 min.", "r²SCAN relaxation (24 atoms, 96 k-points, 5 steps): 4 s on one H100 GPU.", "r²SCAN single point with band energies (24 atoms, 96 k-points, bands at 51 k-points): 59 s on 4 vCPUs (AMD EPYC).", "Together these used 91 vCPU-minutes and 4 s of an H100."]}}